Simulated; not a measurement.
{"material": "V₃Ir on F-terminated diamond(001)", "family": "contacts to diamond", "design": {"semiconductor": "diamond", "face": "(001)", "contact": "V3Ir", "termination": "F"}, "name": "V₃Ir on F-terminated diamond(001)", "semiconductor": "diamond", "semiconductor_face": "(001)", "contact": "V3Ir", "contact_structure": "relaxed from COD 1523683", "contact_space_group": "Pm-3n", "spin": "none, so any magnetic order is left out", "terminating_element": "F", "segregated_element": null, "method": "Periodic cells of alternating semiconductor and contact, each with two interfaces and its own orientation of the contact, which takes the strain. The learned potential PET-MAD chose each cell's endings and arrangement. Our DFT code then relaxed all but the semiconductor's middle in r²SCAN (PAW, 480 eV). A barrier joins r²SCAN's Fermi level to the bulk's HSE06 band edges through the electrostatic potential in that middle, with spin–orbit coupling in the valence edge. It and the interface energy are means of the cell's two interfaces. The interface energy is against the bulk semiconductor and the strained contact, whose strain energy is the learned potential's, at the chemical potentials given, which are in the middle of any range that is left free, and against the pure element for any added atoms. That with no reservoir has each cell at the potentials that favour it least, of those that the two crystals allow. A relaxation has settled once its forces are under 0.12 eV/Å and the next step promises under 0.03 eV, or once they are under 0.35 eV/Å and two steps have gained under 0.03 eV.", "check_against_measurements": {"summary": "This method failed its comparison with measurements on such contacts. Against published hole barriers of 38 contacts on bare or terminated diamond, it was 0.62 eV off (root mean square), and 0.31 eV too high on average. The difference between two contacts or terminations was 0.66 eV off, which ties with the 0.67 eV of predicting none. Compounds and interface energies are unchecked. That comparison came before terminated faces were made to keep their order, and a rerun of most of those cases was no better. The calculated gap is 5.30 eV, against a measured 5.47 (as quoted by Baumann and Nemanich, Journal of Applied Physics 83, 2072, 1998). So these values are this method's, and aren't known to be a real contact's.", "properties": {}}, "notes": ["with one cell, the barrier is that of the arrangement found, and another search could give a different one", "the interface energy includes the added atoms' binding, against their own gas or crystal, so it can be negative", "every interface is clean and at 0 K; the search lets the outer 3 to 4 Å of each crystal mix, which for a reactive metal can take up most or all of the contact, as that may be only 11 Å thick", "the search is short and can miss the lowest arrangement, and the barriers have no image lowering or band bending", "the k-mesh is shifted to leave out the zone's centre, so states at a band's very edge aren't sampled; a negative barrier means that the Fermi level lies in the band, and its size is rough", "VASP supplied the band edges' small steps from the k-mesh to the true extrema, and the spin–orbit shift", "each face has one terminating atom for each of its outer atoms, and the search favoured arrangements that keep that layer on it under the contact"], "electron_barrier_eV": 0.83, "hole_barrier_eV": 4.47, "hse06_band_gap_eV": 5.3, "interface_energy_J_per_m2": -1.15, "interface_energy_with_no_reservoir_J_per_m2": -1.03, "values_are": "means over the cells", "cells_without_a_result": 0, "barrier_standard_error_eV": 0.23, "barrier_standard_error_is": "from the 0.23 eV by which such a contact's cells usually scatter", "chemical_potentials_against_the_elements_eV": {"C": 0.0, "V": -0.38, "Ir": -1.13}, "cells": [{"contact_face": "(100)", "contact_strains_percent": [5.9, 5.9], "area_angstrom2": 25.4, "formula": "C88F8Ir5V16", "electron_barrier_eV": 0.83, "hole_barrier_eV": 4.47, "interface_energy_J_per_m2": -1.15, "rough_electron_barriers_at_the_semiconductors_upper_and_lower_faces_from_the_field_in_its_middle_eV": [0.77, 0.89], "k_mesh": [6, 6, 1], "largest_force_eV_per_angstrom": 0.284, "relaxation_settled": true, "thickest_mixed_layer_angstrom": 0.0, "contact_atoms": 21, "contact_atoms_over_3.6_angstrom_from_the_semiconductors": 21, "structure_from_the_learned_potential": {"lattice_angstrom": [[5.035, 0.0, 0.0], [0.0, 5.035, 0.0], [-2.502, -1.28, 36.21]], "species": ["V", "Ir", "V", "V", "V", "F", "F", "F", "F", "C", "C", "C", "C", "C", "C", "C", "C", "C", "C", "C", "C", "C", "C", "C", "C", "C", "C", "C", "C", "C", "C", "C", "C", "C", "C", "C", "C", "C", "C", "C", "C", "C", "C", "C", "C", "C", "C", "C", "C", "C", "C", "C", "C", "C", "C", "C", "C", "C", "C", "C", "C", "C", "C", "C", "C", "C", "C", "C", "C", "C", "C", "C", "C", "C", "C", "C", "C", "C", "C", "C", "C", "C", "C", "C", "C", "C", "C", "C", "C", "C", "C", "C", "C", "C", "C", "C", "C", "F", "F", "F", "F", "V", "Ir", "V", "V", "V", "V", "Ir", "V", "V", "V", "Ir", "V", "V", "V", "Ir", "V"], "cartesian_positions_angstrom": [[4.934, 1.284, -14.186], [2.476, 1.283, -13.127], [1.183, 3.8, -13.138], [3.694, 3.8, -13.126], [0.107, 1.293, -12.04], [3.79, 1.26, -10.118], [1.277, 3.777, -10.105], [1.274, 1.261, -10.103], [3.739, 3.775, -10.102], [0.805, 3.776, -8.82], [4.225, 3.782, -8.815], [4.244, 1.264, -8.795], [0.805, 1.26, -8.79], [3.854, 0.006, -8.026], [1.183, 5.032, -8.023], [1.176, 2.524, -8.023], [3.852, 2.524, -8.026], [2.519, -0.007, -7.204], [2.512, 2.517, -7.208], [5.034, 5.03, -7.032], [5.03, 2.514, -7.034], [2.515, 1.256, -6.28], [2.513, 3.772, -6.274], [5.033, 1.255, -6.174], [-0.005, 3.771, -6.177], [1.273, 1.255, -5.335], [3.758, 3.778, -5.338], [3.757, 1.259, -5.338], [1.267, 3.775, -5.337], [1.27, -0.004, -4.446], [3.766, 5.036, -4.449], [3.761, 2.518, -4.448], [1.274, 2.516, -4.448], [2.518, 2.518, -3.561], [2.518, 0.0, -3.561], [0.0, 2.518, -3.561], [0.0, 0.0, -3.561], [2.518, 3.777, -2.67], [2.518, 1.259, -2.67], [0.0, 3.777, -2.67], [0.0, 1.259, -2.67], [3.777, 1.259, -1.78], [3.777, 3.777, -1.78], [1.259, 1.259, -1.78], [1.259, 3.777, -1.78], [3.777, 2.518, -0.89], [3.777, 5.036, -0.89], [1.259, 2.518, -0.89], [1.259, 5.036, -0.89], [0.0, 0.0, 0.0], [0.0, 2.518, 0.0], [2.518, 0.0, 0.0], [2.518, 2.518, 0.0], [0.0, 1.259, 0.89], [0.0, 3.777, 0.89], [2.518, 1.259, 0.89], [2.518, 3.777, 0.89], [1.259, 3.777, 1.78], [1.259, 1.259, 1.78], [3.777, 3.777, 1.78], [3.777, 1.259, 1.78], [1.259, 0.0, 2.67], [1.259, 2.518, 2.67], [3.777, 0.0, 2.67], [3.777, 2.518, 2.67], [2.518, 2.518, 3.561], [2.518, 0.0, 3.561], [5.036, 2.518, 3.561], [5.036, 0.0, 3.561], [5.037, 1.261, 4.442], [5.028, 3.776, 4.443], [2.514, 1.256, 4.454], [2.519, 3.778, 4.454], [1.244, 1.256, 5.342], [1.242, 3.774, 5.334], [3.79, 1.262, 5.336], [3.786, 3.78, 5.344], [1.243, -0.005, 6.227], [3.789, 5.041, 6.228], [1.247, 2.516, 6.228], [3.786, 2.519, 6.226], [2.517, 2.518, 7.067], [2.515, 5.033, 7.066], [-0.002, 5.033, 7.171], [-0.002, 2.515, 7.165], [2.512, 3.774, 7.924], [2.519, 1.26, 7.92], [-0.002, 1.257, 8.095], [-0.002, 3.773, 8.094], [1.332, 1.26, 8.911], [3.701, 1.261, 8.914], [3.7, 3.773, 8.909], [1.328, 3.776, 8.917], [3.316, -0.003, 9.677], [1.72, 0.001, 9.683], [1.71, 2.517, 9.703], [3.322, 2.518, 9.704], [1.243, 2.521, 10.996], [3.784, 2.514, 10.997], [3.784, 0.006, 10.998], [1.276, -0.004, 11.01], [2.59, 0.014, 12.918], [4.992, 0.004, 14.004], [1.166, 2.523, 13.999], [3.732, 2.522, 14.008], [2.432, 0.004, 15.068], [4.954, 1.278, 16.228], [2.438, 2.518, 16.224], [4.953, 3.759, 16.231], [2.443, 0.003, 17.378], [3.716, 2.518, 18.542], [4.959, 5.036, 18.542], [1.168, 2.52, 18.543], [2.444, 0.002, 19.71], [4.952, 1.279, 20.859], [2.44, 2.518, 20.857], [4.951, 3.761, 20.858]]}, "structure_relaxed_in_r2scan": {"lattice_angstrom": [[5.035, 0.0, 0.0], [0.0, 5.035, 0.0], [-2.494, -1.262, 37.654]], "species": ["V", "Ir", "V", "V", "V", "F", "F", "F", "F", "C", "C", "C", "C", "C", "C", "C", "C", "C", "C", "C", "C", "C", "C", "C", "C", "C", "C", "C", "C", "C", "C", "C", "C", "C", "C", "C", "C", "C", "C", "C", "C", "C", "C", "C", "C", "C", "C", "C", "C", "C", "C", "C", "C", "C", "C", "C", "C", "C", "C", "C", "C", "C", "C", "C", "C", "C", "C", "C", "C", "C", "C", "C", "C", "C", "C", "C", "C", "C", "C", "C", "C", "C", "C", "C", "C", "C", "C", "C", "C", "C", "C", "C", "C", "C", "C", "C", "C", "F", "F", "F", "F", "V", "Ir", "V", "V", "V", "V", "Ir", "V", "V", "V", "Ir", "V", "V", "V", "Ir", "V"], "cartesian_positions_angstrom": [[4.938, 1.282, -15.056], [2.422, 1.282, -13.962], [1.16, 3.799, -14.023], [3.633, 3.799, -14.023], [-0.065, 1.282, -12.969], [3.765, 1.265, -10.103], [1.273, 3.773, -10.097], [1.264, 1.259, -10.102], [3.772, 3.77, -10.087], [0.815, 3.774, -8.83], [4.228, 3.779, -8.82], [4.226, 1.258, -8.831], [0.811, 1.259, -8.829], [3.856, 0.005, -8.019], [1.18, 5.035, -8.024], [1.18, 2.516, -8.021], [3.857, 2.514, -8.023], [2.516, -0.004, -7.208], [2.52, 2.518, -7.211], [5.038, 5.033, -7.035], [5.035, 2.52, -7.035], [2.52, 1.258, -6.285], [2.518, 3.774, -6.281], [5.037, 1.258, -6.184], [0.002, 3.777, -6.178], [1.273, 1.257, -5.343], [3.764, 3.776, -5.339], [3.766, 1.259, -5.342], [1.274, 3.775, -5.337], [1.271, 0.0, -4.45], [3.764, 5.037, -4.451], [3.763, 2.516, -4.45], [1.272, 2.514, -4.451], [2.518, 2.518, -3.561], [2.518, 0.0, -3.561], [0.0, 2.518, -3.561], [0.0, 0.0, -3.561], [2.518, 3.777, -2.67], [2.518, 1.259, -2.67], [0.0, 3.777, -2.67], [0.0, 1.259, -2.67], [3.777, 1.259, -1.78], [3.777, 3.777, -1.78], [1.259, 1.259, -1.78], [1.259, 3.777, -1.78], [3.777, 2.518, -0.89], [3.777, 5.036, -0.89], [1.259, 2.518, -0.89], [1.259, 5.036, -0.89], [0.0, 0.0, 0.0], [0.0, 2.518, 0.0], [2.518, 0.0, 0.0], [2.518, 2.518, 0.0], [0.0, 1.259, 0.89], [0.0, 3.777, 0.89], [2.518, 1.259, 0.89], [2.518, 3.777, 0.89], [1.259, 3.777, 1.78], [1.259, 1.259, 1.78], [3.777, 3.777, 1.78], [3.777, 1.259, 1.78], [1.259, 0.0, 2.67], [1.259, 2.518, 2.67], [3.777, 0.0, 2.67], [3.777, 2.518, 2.67], [2.518, 2.518, 3.561], [2.518, 0.0, 3.561], [5.036, 2.518, 3.561], [5.036, 0.0, 3.561], [5.036, 1.259, 4.446], [5.036, 3.777, 4.446], [2.518, 1.259, 4.455], [2.514, 3.776, 4.455], [1.246, 1.261, 5.341], [1.244, 3.775, 5.343], [3.791, 1.262, 5.339], [3.789, 3.775, 5.337], [1.242, 0.001, 6.229], [3.79, 5.036, 6.224], [1.242, 2.517, 6.235], [3.792, 2.52, 6.23], [2.519, 2.519, 7.07], [2.518, 5.034, 7.064], [-0.003, 5.035, 7.17], [-0.003, 2.52, 7.178], [2.518, 3.779, 7.923], [2.514, 1.257, 7.92], [-0.002, 1.257, 8.098], [0.002, 3.781, 8.101], [1.337, 1.259, 8.91], [3.694, 1.261, 8.906], [3.698, 3.774, 8.91], [1.34, 3.775, 8.913], [3.325, 0.0, 9.708], [1.708, 0.001, 9.712], [1.709, 2.515, 9.716], [3.33, 2.518, 9.718], [1.256, 2.513, 10.987], [3.783, 2.522, 10.988], [3.768, -0.003, 10.99], [1.255, 0.002, 10.991], [2.482, 0.018, 13.543], [4.964, 0.018, 14.529], [1.137, 2.537, 14.595], [3.705, 2.537, 14.594], [2.446, 0.019, 15.63], [4.968, 1.307, 16.827], [2.448, 2.538, 16.828], [4.968, 3.768, 16.827], [2.441, 0.02, 17.972], [3.726, 2.538, 19.108], [4.959, 5.055, 19.108], [1.16, 2.538, 19.107], [2.442, 0.02, 20.24], [4.968, 1.308, 21.391], [2.447, 2.538, 21.387], [4.968, 3.768, 21.391]]}}], "notes_on_the_results": {"notes": ["the search could add or remove atoms at the chemical potentials given, as if from a reservoir, and the interface energy includes what that gained; had the two crystals been their only source, with pure elements left over, the same cells would give −1.03 J/m², or less if those elements reacted in turn"]}, "run_times": ["structure search with the learned potential PET-MAD (117 atoms): 728 s on 16 vCPUs (AMD EPYC).", "r²SCAN relaxation in our DFT code (117 atoms): 524 s on 16 vCPUs (Intel Xeon).", "r²SCAN single point in our DFT code (117 atoms): 311 s on 16 vCPUs (Intel Xeon)."]}